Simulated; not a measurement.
{"formula": "SmNiAs", "space_group": "P-6m2", "property": "Bader charges", "method": {"name": "r²SCAN, with Bader's analysis of the density", "program": "our DFT code", "known_error": "In our tests on ten compounds of lanthanides with 4f in the core, our DFT code's charge on the lanthanide was 0.03 to 0.08 e higher than VASP's, and no other element's differed by more."}, "notes": ["A Bader charge is not an oxidation state: in a salt it's usually smaller, and in an alloy it also counts how the atoms share the space.", "Our own script averages the atoms' charges, and gives any maximum of the density on a bond between two like atoms of a non-metal or metalloid to those atoms.", "Electrons between the atoms, as in an electride, count as an atom's unless the density has a maximum there.", "The remaining notes are on the crystal's structure and ground state.", "A real form can lie above another if it is made at high pressure or temperature. DFT can also misrank two forms, as r²SCAN puts rutile above anatase, and hcp Co above bcc.", "Sm is calculated as trivalent, with its 4f electrons held in the core, so their moment and levels are left out. Its PAW file is pslibrary's, regenerated with an added f projector that was set by agreement with VASP."], "caution": "The crystal's structure or ground state is in some doubt; see the notes after the results.", "values": {"mean_charges_e": {"Sm": 1.62, "Ni": -0.5, "As": -1.13}, "mean_basin_volumes_Å3": {"Sm": 18.1, "Ni": 16.3, "As": 22.6}}, "structure": {"cell": {"a": 4.056, "c": 4.007}, "sites": [["Sm", "1a", 0, 0, 0], ["Ni", "1d", "1/3", "2/3", 0.5], ["As", "1f", "2/3", "1/3", 0.5]], "relaxed_in": "r²SCAN", "starting_structure": "a calculated one from the Materials Project"}, "ground_state": {"method": "r²SCAN", "program": "our DFT code", "energy_above_hull_meV_per_atom": 45, "magnetic_order_without_4f_moments": "none"}, "notes_on_the_results": {"notes": ["The remaining notes are on the crystal's structure and ground state.", "Another structure of this formula, one built by analogy with a form of SmPdAs, in space group P6_3/mmc, lies 9 meV per atom below the crystal."]}, "run_times": {"this_property": ["Our DFT code, r²SCAN single point with Bader charges (3 atoms, 4,352 k-points): 23 s on 4 vCPUs (AMD EPYC)."]}}